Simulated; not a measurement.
{"formula": "Pd4BiSb", "space_group": "C2/m", "property": "plasma frequency and Fermi velocity", "method": {"name": "r²SCAN", "program": "The DFT code and BoltzTraP2 26.3.1", "known_error": "In our tests on 28 metals, its plasma frequencies missed the measured ones by 13% in the median and were mostly too high, most of all in the magnets Fe and FeSn, at 1.7 and 2.6 times the measured."}, "notes": ["BoltzTraP2 interpolated the bands from 1593 irreducible k-points. The sums over the Fermi surface are at 300 K, without spin–orbit coupling. The plasma frequency is Drude's, unscreened. All electrons are taken to have one mean free path λ, which isn't calculated. Correlations that make electrons heavier are left out."], "structure": {"cell": {"a": 9.127, "b": 3.622, "c": 7.021, "beta": 111.92}, "sites": [["Pd", "4i", 0.3267, 0, 0.1795], ["Pd", "4i", 0.3383, 0, 0.651], ["Bi", "2a", 0, 0, 0], ["Sb", "2c", 0, 0, 0.5]], "relaxed_in": "r²SCAN", "starting_structure": "a calculated one from the Alexandria database"}, "values": {"plasma_frequency_eV": 6.13, "rms_fermi_velocity_1e5_m_per_s": 8.26, "resistivity_times_mean_free_path_1e-16_ohm_m2": 11.2, "lowest_plasma_frequency_eV": 5.87, "highest_plasma_frequency_eV": 6.47, "resistivity_times_mean_free_path_along_best_axis_1e-16_ohm_m2": 9.96, "resistivity_times_mean_free_path_along_worst_axis_1e-16_ohm_m2": 12.4}, "ground_state": {"method": "r²SCAN", "program": "dft", "energy_above_hull_meV_per_atom": 81, "magnetic_order": "none"}, "notes_on_the_results": {"notes": ["The plasma frequency is 6.47 eV at 10° from a, 6.05 along b and 5.87 at 10° from the normal to the ab plane, with a root mean square of 6.13. On their own k-mesh, these sums have 0.38 states per eV and atom at the Fermi level.", "The resistivity times λ is 9.96 × 10⁻¹⁶ Ω m² at 9° from a, 11.6 along b and 12.4 at 9° from the normal to the ab plane, with a harmonic mean of 11.2."]}, "run_times": {"this_property": ["r²SCAN single point with band energies, 6 runs (6 atoms, 480 k-points): from 10 s (bands at 209 k-points) to 21 s (bands at 797 k-points) on 16 vCPUs (Intel Xeon), summing to 81 s.", "BoltzTraP2, band interpolation and Boltzmann transport, 3 runs (6 atoms): from 11 s (4 bands, 209 irreducible k-points) to 18 s (6 bands, 1,593 irreducible k-points) on 4 vCPUs (Intel Xeon), summing to 42 s.", "Together these used 24 vCPU-minutes."]}}